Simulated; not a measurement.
{"formula": "Am(CN2)Cl", "space_group": "P2_1/m", "property": "refractive index and optical absorption", "method": {"name": "r²SCAN by independent particles, moved to HSE06's gap, without excitons, local fields, phonons or spin–orbit coupling", "program": "dft", "known_error": "We have no test on magnets, and in our tests on 54 other crystals with direct gaps over 1.2 eV, it missed the refractive index measured below the gap by 3% on average."}, "notes": ["Spin–orbit coupling, which is left out, splits a partly filled f shell, and may change the gap and this spectrum markedly.", "The onsets share the error of HSE06's gap. We have no test on such magnets, and in our tests on four magnetic dioxides of actinides HSE06 missed the measured gap by 0.3 eV on average.", "Coordinates of k are in the reciprocal axes of the conventional cell.", "The remaining notes are on the crystal's structure and ground state.", "Nearly all the compounds of Am from which the hull is built are copies of like elements' compounds, so a missing competing phase is likelier than usual.", "A partly filled 5f shell has several states in r²SCAN, and a calculation can end in one that is up to 0.1 eV per atom above the lowest, with another gap and another ranking of the magnetic orders. In our tests against measurement, r²SCAN bound trivalent americium too weakly, by about 0.8 eV for each Am atom, and tetravalent by 0.4. So it can make americium divalent where it really isn't.", "The ground state's moments on americium are the spins alone, without the orbital moments that spin–orbit coupling brings. In trivalent americium, the usual kind, the orbital moment cancels the spin, so americium may really have no moment.", "r²SCAN puts the filled 5f levels of americium too high and the empty ones too low, so the real gap may be much wider than r²SCAN's, as it was by 1.5 to 2 eV in our tests of three dioxides.", "r²SCAN can choose the wrong magnetic order, or give one to a crystal that really has none."], "structure": {"cell": {"a": 5.256, "b": 3.92, "c": 7.464, "beta": 101.51}, "sites": [["Am", "2e", 0.1731, 0.25, 0.2347], ["C", "2e", 0.3544, 0.25, 0.858], ["N", "2e", 0.1282, 0.25, 0.8824], ["N", "2e", 0.5777, 0.25, 0.8388], ["Cl", "2e", 0.7429, 0.25, 0.4564]], "relaxed_in": "r²SCAN", "starting_structure": "a guess, made by putting other elements into another crystal's structure, with its cell estimated from like compounds, by learned potentials and a fit to DFT's volumes"}, "values": {"refractive_index_at_long_wavelengths": 2.35, "electronic_permittivity": 5.53, "refractive_index_at_589_nm": 2.85, "refractive_index_at_589_nm_by_polarisation": {"at 4° from c": 2.53, "along b": 2.69, "nearly perpendicular to the bc plane": 3.27}, "birefringence_at_long_wavelengths": 0.535, "birefringence_at_589_nm": 0.741, "abbe_number": null, "onset_of_direct_absorption_at_1_per_μm_eV": 2.23, "onset_above_band_gap_eV": 0.1, "onset_of_direct_absorption_at_10_per_μm_eV": 2.34, "direct_absorption_at_589_nm_per_μm": 0, "efficiency_of_an_ideal_solar_cell_0.5_μm_thick_by_direct_absorption_percent": 17.2}, "ground_state": {"method": "r²SCAN", "program": "dft", "energy_above_hull_meV_per_atom": 0, "magnetic_order": "ferromagnetic"}, "notes_on_the_results": {"notes": ["Every transition is moved up by 1.97 eV, which makes the least direct gap 2.18 eV, as in HSE06. The band gap in HSE06 is 2.13 eV, and without phonons nothing is absorbed between the two.", "The transition across r²SCAN's least direct gap, at the zone-boundary point k = (0.5, 0, −0.5), is forbidden or nearly so: its Kane energy 2|p|²/m is under 0.01 eV. No transition at that point up to 3.0 eV higher has a mean Kane energy of 1 eV.", "The polarisations' onsets lie close together: their spread, from where one reaches 1 per μm to where all do, is 0.03 eV.", "Up to 9 eV, the mean ε₂, smoothed by 0.1 eV, has peaks of 7.9 at 2.6 eV, 0.90 at 4.5 eV and 4.9 at 6.9 eV.", "The mean index rises by 0.2659 from 656 to 486 nm, for an Abbe number of 7.0, which doesn't count, since the crystal absorbs at or near those wavelengths.", "Sunlight (AM1.5G) offers 12.0 mA/cm² above the band gap of 2.13 eV, of which a film 500 nm thick on a mirror, with no reflection at its front, absorbs 10.3 by direct transitions. With only the radiative loss of a perfect absorber with that gap, a film's efficiency would be 17.2%. That is as uncertain as the absorption near the edge.", "The shift exceeds the gap that it corrects, so the strength of the absorption near the edge is uncertain. Where that absorption is strong, the index is uncertain too, even at long wavelengths. In a magnet one shift for all transitions is crude, and those within an ion's own shell, which colour many such crystals, are missing. Local fields, which are strong in a molecule or a molecular ion, would lower the index most along its bonds, and can halve the birefringence. With Am, spin–orbit coupling could lower the edge by anything from almost nothing to about 1.2 eV, and no value from this spectrum is corrected for that. If p, d or f levels of Am form a band edge, spin–orbit coupling mixes them, which can brighten a weak or forbidden transition, though not one that parity forbids. r²SCAN misplaces the f levels of Am, so the transitions from or to them are unreliable."]}, "run_times": {"this_property": ["HSE06 single point with band energies, 2 runs (10 atoms, 48 k-points, bands at 10 k-points, spin-polarised): 2.7 to 3.1 min each on 16 vCPUs (Intel Xeon).", "PBEsol+U single point, 2 runs (10 atoms, 18 k-points, spin-polarised): 5 to 12 s each on 4 vCPUs (Intel Xeon).", "PBEsol+U search for the lowest filling of the orbitals (10 atoms, 18 k-points, spin-polarised, light settings): 26 s on 4 vCPUs (Intel Xeon).", "r²SCAN single point with independent-particle optics, 2 runs (10 atoms, 280 k-points, spin-polarised): 37 s (1 k-point for the optics, 37 empty bands) and 3.0 min (57 empty bands, k·p interpolation between the k-points) on 16 vCPUs (Intel Xeon).", "Together these used 2.5 vCPU-hours."]}}